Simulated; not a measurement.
{"formula": "La2YScS6", "space_group": "P2_1/c", "property": "relaxed structure and formation energy", "method": {"name": "r²SCAN", "program": "dft", "known_error": "On compounds other than oxides and halides in our tests, it missed measured formation enthalpies by 0.06 eV per atom and volumes by 1.6% on average. Its competing phases and elements may have used any of our builds. Put on one zero, their energies agreed within 0.13 meV per atom in nine of ten, but about one magnetic run in fifty ended in another state."}, "notes": ["A learned potential took the relaxation's first steps, and DFT finished it. No distortion of lower symmetry was looked for, except any that an order of spins or orbitals brings, so the crystal may be unstable against one.", "The hull is built from a list of measured and predicted phases of these elements, in the same method. Most of those were relaxed by a learned potential and then loosely by DFT, which in a few left the potential's cell as it was.", "In our tests the cohesive energies of 22 transition metals missed by 0.4 eV per atom on average, and a compound carries its elements' errors in proportion.", "A label such as S1 counts that element's sites, in the structure's order.", "Our list of phases has no other structure of this formula, so none was compared.", "The gap in r²SCAN is typically 20 to 30% too narrow, by our tests."], "structure": {"cell": {"a": 6.696, "b": 7.32, "c": 11.844, "beta": 123.84}, "sites": [["La", "4e", 0.2849, 0.0918, 0.7512], ["Y", "2a", 0, 0, 0], ["Sc", "2d", 0.5, 0, 0.5], ["S", "4e", 0.1272, 0.0435, 0.2576], ["S", "4e", 0.2519, 0.6831, 0.0639], ["S", "4e", 0.3914, 0.1943, 0.0655]], "relaxed_in": "r²SCAN", "before_relaxation": {"source": "a calculated one from the Alexandria database", "space_group": "P2_1/c", "cell": {"a": 6.706, "b": 7.326, "c": 11.851, "beta": 123.73}, "sites": [["La", "4e", 0.2866, 0.0929, 0.7518], ["Y", "2a", 0, 0, 0], ["Sc", "2d", 0.5, 0, 0.5], ["S", "4e", 0.1252, 0.0445, 0.2579], ["S", "4e", 0.2542, 0.6831, 0.0655], ["S", "4e", 0.3923, 0.1942, 0.0666]]}}, "values": {"formation_energy_eV_per_atom": -2.423, "energy_above_hull_meV_per_atom": 12, "cohesive_energy_eV_per_atom": 5.8, "band_gap_eV": 2.34, "gap_is_direct": true, "least_direct_gap_eV": 2.34, "density_g_per_cm3": 4.16, "volume_Å3_per_atom": 24.11, "magnetic_order": "none", "dimensions_of_bonding": 3, "is_polar": false, "nearest_neighbours_Å": {"Sc–S": 2.55, "Y–S": 2.69, "La–S": 2.88}, "neighbours": {"La": "8 S at 2.88 to 3.51 Å [1 more S at 4.12 Å]", "Y": "6 S (4 at 2.69 and 2 at 2.72 Å) [YS₆ octahedron]", "Sc": "6 S (2 at 2.55, 2 at 2.57 and 2 at 2.60 Å) [ScS₆ octahedron]", "S1": "1 Sc at 2.57 Å, 1 Y at 2.69 Å and 2 La at 2.88 and 2.89 Å", "S2": "1 Sc at 2.55 Å, 1 Y at 2.72 Å and 3 La (1 at 2.91, 1 at 3.09 and 1 at 3.51 Å)", "S3": "1 Sc at 2.60 Å, 1 Y at 2.69 Å and 3 La (1 at 2.93, 1 at 3.09 and 1 at 3.46 Å)"}, "shortest_distances_of_other_pairs_Å": {"La–Sc": 3.87, "La–Y": 3.89}, "lowest_mixture_of_other_formulas": [{"formula": "LaScS3", "space_group": "Pnma", "share_of_atoms": 0.5, "formation_energy_eV_per_atom": -2.393, "structure_is_from": "the Materials Project"}, {"formula": "LaYS3", "space_group": "P2_1/m", "share_of_atoms": 0.5, "formation_energy_eV_per_atom": -2.476, "structure_is_from": "the Materials Project"}], "energy_above_that_mixture_meV_per_atom": 12}, "notes_on_the_results": {"notes": ["Through its 8 S, La shares faces with 1 Y and 1 Sc, edges with 4 La, 2 Y and 2 Sc, and corners with 6 La, 1 Y and 1 Sc. Through its 6 S, Y shares faces with 2 La, edges with 4 La, and corners with 2 La and 6 Sc. Through its 6 S, Sc shares faces with 2 La, edges with 4 La, and corners with 2 La and 6 Y.", "The formation energy is relative to double hcp La, hcp Y (ferromagnetic in r²SCAN, unlike the real metal; the moments lower that metal by about 40 meV per Y atom), hcp Sc (ferromagnetic in r²SCAN, unlike the real metal; the moments lower that metal by about 40 meV per Sc atom) and orthorhombic S₈.", "No moments survive from a start with parallel spins.", "The band gap is direct, at Γ."]}, "run_times": {"relaxation_and_ground_state": ["The learned potential PET-MAD, first guess at the structure, which DFT may not use (20 atoms): 13 s on 4 vCPUs (AMD EPYC).", "r²SCAN single point (20 atoms, 24 k-points, spin-polarised): 26 s on 4 vCPUs (AMD EPYC).", "r²SCAN single point (20 atoms, 90 k-points): 11 s on 16 vCPUs (AMD EPYC).", "r²SCAN relaxation (20 atoms, 24 k-points, 4 steps): 9 s on 16 vCPUs (AMD EPYC).", "r²SCAN single point with band energies, 2 runs (20 atoms, 24 k-points): 8 s (bands at 22 k-points) and 18 s (bands at 69 k-points) on 16 vCPUs (AMD EPYC).", "Together these used 15 vCPU-minutes."]}}